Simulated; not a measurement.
{"formula": "SrAl2Si2O8", "space_group": "C2/c", "property": "electronic permittivity and Born charges", "method": {"name": "HSE06 perturbation theory, with the ions held, on the structure from r²SCAN", "program": "dft", "known_error": "In our tests of HSE06 on 19 crystals without moments, the electronic permittivity was typically 2% from the measured one, and at worst 35% too low."}, "notes": ["The indices and the reflectance, at normal incidence, hold well below the gap and above the vibrations, and the polarisability is by Clausius and Mossotti's relation. A single permittivity is a mean over directions, and the single index and the reflectance follow from the mean electronic permittivity. The principal indices are listed lowest first, and the birefringence is their spread.", "Tensors have x along a and y in the plane of a and b, and a Born tensor is that of the atom at its site's listed position, with a row for each direction of the field. An element's sites are numbered in the structure's order.", "The structure's stability wasn't tested in HSE06.", "The remaining notes are on the crystal's structure and ground state.", "A real form can lie above another if it is made at high pressure or temperature. DFT can also misrank two forms, as r²SCAN puts rutile above anatase, and hcp Co above bcc.", "The gap in r²SCAN is typically 20 to 30% too narrow, by our tests."], "structure": {"cell": {"a": 13.088, "b": 13, "c": 8.405, "beta": 99.95}, "sites": [["Sr", "8f", 0.1847, 0.2473, 0.202], ["Al", "8f", 0.0799, 0.3704, 0.5231], ["Al", "8f", 0.1332, 0.0728, 0.8863], ["Si", "8f", 0.0786, 0.1371, 0.5126], ["Si", "8f", 0.1416, 0.4237, 0.8992], ["O", "8f", 0.0461, 0.1319, 0.9948], ["O", "8f", 0.0545, 0.3742, 0.9923], ["O", "8f", 0.1078, 0.25, 0.4473], ["O", "8f", 0.1196, 0.0593, 0.3876], ["O", "8f", 0.1318, 0.4532, 0.3952], ["O", "8f", 0.1386, 0.1242, 0.6969], ["O", "8f", 0.1437, 0.3754, 0.7224], ["O", "8f", 0.2498, 0.3785, 0.0042]], "relaxed_in": "r²SCAN", "starting_structure": "a calculated one from the Materials Project"}, "values": {"electronic_permittivity": 2.45, "refractive_index": 1.56, "principal_refractive_indices": [1.558, 1.565, 1.57], "birefringence": 0.011, "reflectance_below_the_gap": 0.048, "electronic_polarisability_Å3_per_formula_unit": 13.7, "electronic_permittivity_tensor": [[2.44, 0, -0.02], [0, 2.45, 0], [-0.02, 0, 2.45]], "born_charges_e": [{"site": "Sr", "mean": 2.5, "tensor": [[2.47, 0.03, -0.1], [0.01, 2.44, -0.03], [-0.1, -0.02, 2.58]]}, {"site": "Al1", "mean": 2.68, "tensor": [[2.65, 0.06, -0.03], [0.06, 2.8, -0.1], [-0.01, -0.04, 2.6]]}, {"site": "Al2", "mean": 2.66, "tensor": [[2.69, 0.13, 0.01], [0.08, 2.61, -0.04], [-0.02, -0.19, 2.69]]}, {"site": "Si1", "mean": 3.06, "tensor": [[3.02, 0.02, -0.08], [-0.02, 3.1, 0.08], [-0.04, 0.02, 3.08]]}, {"site": "Si2", "mean": 3.02, "tensor": [[3.07, -0.18, -0.02], [-0.14, 2.98, 0.02], [-0.03, 0.19, 3.0]]}, {"site": "O1", "mean": -1.74, "tensor": [[-2.45, 0.14, 0.1], [0.17, -1.41, -0.2], [0.06, -0.18, -1.36]]}, {"site": "O2", "mean": -1.73, "tensor": [[-2.36, -0.21, 0.19], [-0.21, -1.46, 0.22], [0.15, 0.2, -1.37]]}, {"site": "O3", "mean": -1.79, "tensor": [[-1.41, -0.1, 0.33], [-0.1, -2.35, 0.07], [0.32, 0.06, -1.62]]}, {"site": "O4", "mean": -1.69, "tensor": [[-1.36, 0.26, 0.26], [0.27, -2.19, -0.35], [0.27, -0.34, -1.52]]}, {"site": "O5", "mean": -1.67, "tensor": [[-1.32, -0.25, 0.19], [-0.25, -2.34, 0.24], [0.18, 0.24, -1.35]]}, {"site": "O6", "mean": -1.75, "tensor": [[-1.4, -0.12, -0.24], [-0.11, -1.32, 0.24], [-0.22, 0.25, -2.52]]}, {"site": "O7", "mean": -1.74, "tensor": [[-1.4, 0.17, -0.13], [0.18, -1.35, -0.27], [-0.1, -0.31, -2.46]]}, {"site": "O8", "mean": -1.81, "tensor": [[-2.18, 0.09, -0.49], [0.09, -1.5, 0.06], [-0.45, 0.06, -1.74]]}]}, "measured": ["Measured: refractive index 1.5741 (at 589 nm, least principal value, immersion).", "Measured: refractive index 1.5871 (at 589 nm, greatest principal value, immersion)."], "ground_state": {"method": "r²SCAN", "program": "dft", "energy_above_hull_meV_per_atom": 9, "magnetic_order": "none"}, "notes_on_the_results": {"notes": ["The remaining notes are on the crystal's structure and ground state.", "The crystal lies 9 meV per atom above another structure of this formula, one from OQMD in space group P2_1/c."]}, "run_times": {"this_property": ["HSE06 single point (52 atoms, 4 k-points): 16 s on 16 vCPUs (AMD EPYC).", "HSE06 DFPT permittivity and Born charges with their ground state (52 atoms, 4 k-points, further k-points of its own for the field's response): 2.3 min on 16 vCPUs (AMD EPYC).", "Together these used 41 vCPU-minutes."]}}